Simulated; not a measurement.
{"formula": "Sr2ScF7", "space_group": "P2_1/c", "property": "vacancy", "of": {"defect": "F vacancy", "site": ["F", "4e", 0.3808, 0.574, 0.6279], "charge": 0}, "method": {"name": "r²SCAN supercell, relaxed in a fixed cell", "program": "dft", "known_error": "In 25 pure metals the vacancy's energy was 0.3 eV from the measured one on average and up to 1.1 eV off, and five vacancies other than O's in compounds with a gap were 0.2 to 1.1 eV too low; no alloy or metallic compound was checked, and of magnetic compounds only two oxides, whose O vacancies were 0.3 and 0.9 eV too high."}, "notes": ["It is in a supercell of 120 atoms that repeats every 9.9 Å.", "In the compound the chemical potential of F is at most its element's, and wherever it is lower, the vacancy costs less by as much.", "Only the neutral defect was calculated, though in a crystal with a gap a charged one may cost less.", "An element's sites are numbered in the order in which the structure lists them.", "The remaining notes are on the crystal's structure and ground state.", "The gap of a halide in r²SCAN is typically 25 to 35% too narrow, by our tests."], "values": {"formation_energy_with_its_atom_put_in_its_element_eV": 6.61, "the_same_with_no_atom_moved_eV": 6.67, "element_as": "F₂ molecules", "change_of_net_moment_muB": 1.0}, "structure": {"cell": {"a": 5.426, "b": 12.186, "c": 8.233, "beta": 90.52}, "sites": [["Sr", "4e", 0.2369, 0.0618, 0.3238], ["Sr", "4e", 0.2366, 0.7204, 0.4469], ["Sc", "4e", 0.2791, 0.1257, 0.7854], ["F", "4e", 0.0156, 0.2457, 0.3048], ["F", "4e", 0.0166, 0.1048, 0.5918], ["F", "4e", 0.2029, 0.5381, 0.2893], ["F", "4e", 0.2067, 0.138, 0.0275], ["F", "4e", 0.3808, 0.574, 0.6279], ["F", "4e", 0.4905, 0.2309, 0.2963], ["F", "4e", 0.4908, 0.1051, 0.5762]], "relaxed_in": "r²SCAN", "starting_structure": "a calculated one from the Materials Project"}, "ground_state": {"method": "r²SCAN", "program": "dft", "energy_above_hull_meV_per_atom": 0, "magnetic_order": "none"}, "notes_on_the_results": {"notes": ["Of the sites that DFT relaxed, the cheapest is F5.", "Relaxing moves the nearest atoms: 1 Sc by 0.02 Å outwards; 2 Sr by 0.01 Å outwards.", "The crystal's gap in r²SCAN is 7.18 eV, and the vacancy leaves 1.0 electrons in it, about 5.9 eV above the valence band.", "A learned potential (PET-OMat) gave DFT its first guesses, and found no other low minimum by pushing the atoms around this vacancy. Also relaxed: F4, 0.09 eV higher (its largest move is F's 0.10 Å and its highest filled level lies about 5.8 eV above the valence band); F7, 0.13 eV higher (its largest move is F's 0.26 Å and its highest filled level lies about 5.7 eV above the valence band); F1, 0.15 eV higher (its largest move is F's 0.08 Å and its highest filled level lies about 5.8 eV above the valence band); F2, 0.16 eV higher; F3, 0.16 eV higher; F6, 0.17 eV higher."]}, "run_times": {"this_property": ["The learned potential PET-OMat, relaxations of a supercell with a vacancy (119 atoms, 7 defect positions): 4.9 min on 16 vCPUs (AMD EPYC).", "r²SCAN relaxation in a fixed cell, 17 runs (4 k-points): from 36 s (120 atoms, 5 steps) to 1.9 min (119 atoms, spin-polarised, 6 steps) on 16 vCPUs (AMD EPYC), summing to 24 min.", "r²SCAN single point, 27 runs: from 11 s (40 atoms, 36 k-points) to 2.4 min (119 atoms, 12 k-points, spin-polarised) on 16 vCPUs, summing to 26 min.", "r²SCAN single point (40 atoms, 12 k-points): 12 s on 4 vCPUs (Intel Xeon).", "Together these used 15 vCPU-hours.", "Its runs, timed or not, include those on the perfect crystal, but not any shared ones behind its element's energy."]}}